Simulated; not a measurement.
{"formula": "La4N2Se2S", "space_group": "C2/m", "property": "phonon spectrum", "method": {"name": "harmonic phonons by finite displacements in r²SCAN", "program": "The DFT code for the forces and phonopy 4.13 for the interpolation, with our own scripts for the force constants and sums", "known_error": "In our tests of r²SCAN on insulators without moments, the highest optical frequency at Γ, without any longitudinal shift, was typically 1.3% from the measured one (91 crystals) and the entropy at 298 K 1.2% (62), with nine in ten within about 6 and 4%, but one soft polar mode was 30% too low."}, "notes": ["The force constants are from frozen waves at 14 distinct wavevectors, on a superlattice that is at least 16 Å across.", "The LO–TO splitting is from Born charges and ε∞ found by perturbation theory with r²SCAN.", "The optical frequencies at Γ are without the shift of the longitudinal modes.", "The sums over the modes are given whether or not the crystal survives to each temperature, and leave out anharmonicity and thermal expansion.", "An instability between the calculated wavevectors could be missed, as could a weak one to a uniform strain.", "The Debye temperature is that of a Debye spectrum with the same mean frequency, and can lie far from the usual one, which rests on the sound waves.", "The dispersion's lines are in the reciprocal axes of the conventional cell, and run from Γ up to the wave that doubles the primitive cell. A point with * is interpolated, which is least sure for the lowest branches, and can make a real mode imaginary. At ζ = 0 the longitudinal modes have their shift for that direction.", "Wavevectors q are in the reciprocal axes of the conventional cell.", "The remaining notes are on the crystal's structure and ground state.", "The gap in r²SCAN is typically 20 to 30% too narrow, by our tests."], "structure": {"cell": {"a": 15.572, "b": 4.08, "c": 7.435, "beta": 109.98}, "sites": [["La", "4i", 0.2131, 0, 0.1705], ["La", "4i", 0.4632, 0, 0.2432], ["N", "4i", 0.3277, 0, 0.0183], ["Se", "4i", 0.1275, 0, 0.5377], ["S", "2a", 0, 0, 0]], "relaxed_in": "r²SCAN", "starting_structure": "a calculated one from the Alexandria database"}, "values": {"has_imaginary_modes": false, "highest_frequency_cm-1": 597, "optical_frequencies_at_gamma_cm-1": [75, 76, 76, 86, 88, 96, 98, 102, 108, 109, 113, 131, 155, 173, 188, 193, 238, 248, 322, 353, 369, 413, 498, 565], "highest_longitudinal_frequency_at_gamma_cm-1": 597, "frequencies_at_zone_boundary_cm-1": {"q = (0, 0, 1/2)": [25, 26, 68, 68, 68, 75, 84, 94, 94, 97, 102, 110, 112, 118, 131, 168, 172, 180, 197, 238, 253, 321, 355, 369, 411, 573, 576], "q = (1, 0, 0)": [40, 51, 52, 53, 70, 75, 90, 92, 93, 109, 109, 110, 122, 126, 135, 138, 173, 184, 201, 239, 269, 322, 348, 368, 450, 565, 583], "q = (1, 0, 1/2)": [51, 54, 60, 66, 68, 74, 75, 94, 97, 104, 105, 108, 108, 122, 141, 142, 170, 187, 198, 239, 283, 323, 354, 368, 463, 506, 570], "q = (1/2, 1/2, 0)": [68, 76, 79, 88, 97, 101, 103, 111, 112, 116, 117, 119, 124, 127, 136, 162, 179, 183, 185, 235, 247, 318, 321, 434, 442, 523, 523], "q = (1/2, 1/2, 1/2)": [73, 74, 77, 85, 92, 95, 106, 109, 114, 117, 119, 122, 124, 130, 141, 152, 180, 185, 189, 236, 246, 319, 322, 433, 437, 513, 523]}, "dispersion_cm-1": {"(ζ, 0, 0)": {"ζ = 0": [0, 0, 0, 75, 76, 80, 86, 88, 96, 101, 108, 109, 112, 115, 131, 155, 185, 193, 199, 238, 267, 322, 353, 369, 439, 565, 578], "ζ = 1/2": [23, 28, 42, 69, 69, 75, 88, 93, 96, 105, 109, 109, 115, 122, 131, 149, 176, 191, 200, 239, 268, 322, 350, 369, 445, 565, 581], "ζ = 1": [40, 51, 52, 53, 70, 75, 90, 92, 93, 109, 109, 110, 122, 126, 135, 138, 173, 184, 201, 239, 269, 322, 348, 368, 450, 565, 583]}, "(0, ζ, 0)": {"ζ = 0": [0, 0, 0, 76, 76, 83, 86, 88, 98, 101, 108, 109, 113, 113, 131, 155, 173, 188, 193, 248, 256, 353, 369, 413, 435, 498, 565], "ζ = 1/2": [69, 72, 79, 91, 100, 101, 104, 106, 112, 112, 119, 120, 126, 131, 133, 162, 180, 183, 184, 238, 245, 317, 322, 437, 439, 517, 528], "ζ = 1": [40, 51, 52, 53, 70, 75, 90, 92, 93, 109, 109, 110, 122, 126, 135, 138, 173, 184, 201, 239, 269, 322, 348, 368, 450, 565, 583]}, "(0, 0, ζ)": {"ζ = 0": [0, 0, 0, 75, 76, 77, 86, 88, 96, 100, 101, 108, 109, 131, 155, 156, 173, 188, 193, 238, 253, 322, 353, 369, 413, 565, 575], "ζ = 1/4*": [16, 18, 49, 72, 73, 75, 82, 85, 97, 97, 103, 109, 113, 129, 142, 159, 174, 185, 195, 238, 253, 322, 354, 369, 412, 567, 578], "ζ = 1/2": [25, 26, 68, 68, 68, 75, 84, 94, 94, 97, 102, 110, 112, 118, 131, 168, 172, 180, 197, 238, 253, 321, 355, 369, 411, 573, 576]}}, "density_of_states": {"bin_width_cm-1": 40, "percent_of_modes": [2, 13, 30, 14, 11, 2, 5, 1, 7, 2, 2, 3, 3, 3, 2]}, "mean_frequency_cm-1": 194, "mean_frequency_by_element_cm-1": {"La": 120, "N": 415, "Se": 105, "S": 223}, "debye_temperature_of_the_mean_frequency_K": 371, "widest_gap_cm-1": 33, "branch_groups": [{"branches": 19, "range_cm-1": [0, 201], "kinetic_energy_percent": {"La": 61, "Se": 31}}, {"branches": 2, "range_cm-1": [234, 286], "kinetic_energy_percent": {"S": 85}}, {"branches": 6, "range_cm-1": [315, 597], "kinetic_energy_percent": {"N": 94}}], "zero_point_energy_meV_per_atom": 36.0, "vibrational_free_energy_meV_per_atom": {"50 K": 35, "100 K": 31, "200 K": 11, "298 K": -19, "600 K": -154, "1000 K": -390}, "vibrational_entropy_J_per_K_mol_atoms": {"50 K": 4.3, "100 K": 12.6, "200 K": 25.1, "298 K": 33.8, "600 K": 50.3, "1000 K": 62.8}, "isochoric_heat_capacity_J_per_K_mol_atoms": {"50 K": 8.3, "100 K": 15.3, "200 K": 20.6, "298 K": 22.6, "600 K": 24.3, "1000 K": 24.7}, "isochoric_specific_heat_at_298_K_J_per_g_K": 0.263, "mean_on_site_force_constant_N_per_m": {"La": 150, "N": 152, "Se": 56, "S": 101}, "rms_displacement_along_one_axis_at_298_K_Å": {"La": 0.088, "N": 0.093, "Se": 0.107, "S": 0.096}, "rms_displacement_along_one_axis_at_0_K_Å": {"La": 0.036, "N": 0.059, "Se": 0.047, "S": 0.052}, "rms_displacement_by_axis_at_298_K_Å": {"La": {"a": 0.092, "b": 0.086, "c": 0.089}, "N": {"a": 0.091, "b": 0.091, "c": 0.1}, "Se": {"a": 0.109, "b": 0.106, "c": 0.106}, "S": {"a": 0.094, "b": 0.091, "c": 0.096}}}, "ground_state": {"method": "r²SCAN", "program": "dft", "energy_above_hull_meV_per_atom": 21, "magnetic_order": "none"}, "notes_on_the_results": {"notes": ["The zone's boundary is listed only where a wave doubles the cell. The softest mode there has 90% of its kinetic energy on La, and moves the atoms mostly along a. La moves furthest."]}, "run_times": {"this_property": ["r²SCAN single point, 21 runs (9 atoms, 128 k-points): 26 s to 4.0 min each on 4 vCPUs (Intel Xeon), summing to 19 min.", "r²SCAN single point, 152 runs: from 13 s (18 atoms, 64 k-points) to 2.2 min (36 atoms, 32 k-points) on 16 vCPUs, summing to 2.0 h.", "r²SCAN DFPT permittivity and Born charges with their ground state (9 atoms, 120 k-points, further k-points of its own for the field's response): 39 s on 16 vCPUs (Intel Xeon).", "phonopy, phonon spectrum and thermal properties from given force constants (9 atoms): 3 s on 4 vCPUs (AMD EPYC).", "phonopy, phonon density of states from given force constants (9 atoms): 2 s on 4 vCPUs (AMD EPYC).", "phonopy, phonon dispersion from given force constants (9 atoms): 2 s on 4 vCPUs (AMD EPYC).", "Together these used 33 vCPU-hours."]}}